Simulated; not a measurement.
{"formula": "YNiCuGa2", "space_group": "I-4m2", "property": "electric field gradients and quadrupole couplings", "method": {"name": "r²SCAN", "program": "our DFT code", "known_error": "In our tests on 74 crystals, 83 quadrupole couplings of various elements lay typically 10% from the measured ones, and within 25% four times in five, though small ones can be far off."}, "notes": ["The gradients are for atoms at rest. Vzz is the tensor's principal value of largest size. A coupling is the size of eQVzz/h, for the isotope's tabulated quadrupole moment Q (Stone, IAEA, INDC(NDS)-0833, 2021).", "The gradient at Ni is less sure than the known error says. In our repeats of gradients over 0.3 × 10²¹ V/m² that passed our other checks, our DFT code's and VASP's sizes differed by over a quarter at 17 of 48 sites of Ni and 12 of 44 of Ir, against 4% of all others."], "caution": "Some of these results are doubtful; see the notes after them.", "values": {"sites": {"Y": {"Vzz_1e21_V_per_m2": -0.67, "asymmetry": 0.0}, "Ni": {"Vzz_1e21_V_per_m2": -1.13, "asymmetry": 0.0, "isotope": "61Ni", "quadrupole_coupling_size_MHz": 4.43, "highest_NQR_line_MHz": 2.21}, "Cu": {"Vzz_1e21_V_per_m2": 0.46, "asymmetry": 0.0, "Vzz_axis": "along c", "isotope": "63Cu", "quadrupole_coupling_size_MHz": 2.45, "highest_NQR_line_MHz": 1.23}, "Ga": {"Vzz_1e21_V_per_m2": 3.75, "asymmetry": 0.65, "isotope": "69Ga", "quadrupole_coupling_size_MHz": 15.5, "highest_NQR_line_MHz": 8.28}}}, "structure": {"cell": {"a": 4.104, "c": 9.819}, "sites": [["Y", "2a", 0, 0, 0], ["Ni", "2c", 0, 0.5, 0.25], ["Cu", "2d", 0, 0.5, 0.75], ["Ga", "4e", 0, 0, 0.3721]], "relaxed_in": "r²SCAN", "starting_structure": "a calculated one from the Alexandria database"}, "ground_state": {"method": "r²SCAN", "program": "our DFT code", "energy_above_hull_meV_per_atom": 51, "magnetic_order": "none"}, "notes_on_the_results": {"notes": ["By Löwdin's projections, Cu's d orbitals hold 9.68 electrons, and dxy + dx²−y² − (dxz + dyz)/2 − dz² is 0.00, with z along the axis of Vzz. These counts move charge from anions to cations, so they compare only between sites with like neighbours, and to about 0.03 electron. A positive imbalance makes Vzz more positive, but uneven p orbitals, which aren't counted, often outweigh it.", "At Y, Ni and Ga, a coarser mesh of k-points may change the gradient by up to a quarter, or by 0.04 × 10²¹ V/m² where it is small."]}, "run_times": {"this_property": ["Our DFT code, r²SCAN single point with electric field gradients, 2 runs (5 atoms): 33 s (2,304 k-points) and 60 s (4,800 k-points) on 4 vCPUs (AMD EPYC).", "Our DFT code, r²SCAN single point (5 atoms, 1,125 k-points): 25 s on 4 vCPUs (AMD EPYC).", "Together these used 7.9 vCPU-minutes."]}}